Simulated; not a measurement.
{"formula": "K2AuSb", "space_group": "Cmcm", "property": "Mössbauer parameters", "of": {"nucleus": "121Sb"}, "method": {"name": "r²SCAN+rVV10", "program": "dft", "known_error": "In our tests its isomer shifts missed 16 measured ones by 0.5 mm/s on average, and its quadrupole couplings missed 83 measured ones of various elements, three of them Sb's, by 10% in the median."}, "notes": ["The parameters are for atoms at rest. Velocities are for the γ ray of 37.13 keV. The coupling is eQVzz, for the ground level's tabulated quadrupole moment Q of −543 mb (Stone, IAEA, INDC(NDS)-0833, 2021).", "The isomer shift is against InSb, from the density at the nucleus by a straight line that is fitted to the measured shifts of 16 sites. In our tests that line put InSb itself at +0.47 mm/s, and not at zero. How well it ranks similar crystals hasn't been tested.", "Spin–orbit coupling is left out, which can move the gradients at and beside Au and Sb. In our tests it moved some heavy elements' by next to nothing, and Bi's in Bi₂Se₃ by over half.", "The remaining notes are on the crystal's structure and ground state.", "Without spin–orbit coupling, a narrow gap in r²SCAN+rVV10 of a compound of Sb, Te, Hg or Tl can be too wide as well as too narrow."], "values": {"sites": {"Sb": {"isomer_shift_mm_per_s": 1.05, "quadrupole_coupling_mm_per_s": 6.26, "Vzz_1e21_V_per_m2": -14.3, "asymmetry": 0.08, "Vzz_axis": "along a"}}}, "structure": {"cell": {"a": 10.383, "b": 7.841, "c": 6.458}, "sites": [["K", "8g", 0.1701, 0.3329, 0.25], ["Au", "4a", 0, 0, 0], ["Sb", "4c", 0, 0.7308, 0.25]], "relaxed_in": "r²SCAN+rVV10", "starting_structure": "a calculated one from the Materials Project"}, "ground_state": {"method": "r²SCAN+rVV10", "program": "dft", "energy_above_hull_meV_per_atom": 0, "magnetic_order": "none"}, "notes_on_the_results": {"notes": ["By Löwdin's projections, Sb's valence shell holds 1.73 s and 4.41 p electrons, of which the p orbital along the axis of Vzz holds 1.63 electrons, and the two across it 1.39 each on average. These counts move charge from anions to cations, so they compare only between sites with like neighbours, and to about 0.03 electron. In our tests such counts followed large changes of a gradient, but not always those of about 10%. In a few test crystals an s electron was worth about −19 mm/s of shift, and a p electron +1."]}, "run_times": {"this_property": ["r²SCAN+rVV10 single point with electric field gradients (8 atoms, 144 k-points): 12 s on 4 vCPUs (AMD EPYC).", "r²SCAN+rVV10 single point (8 atoms, 144 k-points): 19 s on 4 vCPUs (AMD EPYC).", "Together these used 2.1 vCPU-minutes."]}}